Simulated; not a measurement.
{"subject": "Zn₂SnO₄ with Mo on 12.5% of the Zn sites (3.1×10²¹ cm⁻³)", "series": ["Dopants on 12.5% of the Zn sites of Zn₂SnO₄ (3.1×10²¹ cm⁻³)", "Mo on Zn in Zn₂SnO₄"], "host": {"name": "Zn₂SnO₄", "space_group": "P4_122", "conventional_vectors_ang": {"a": [6.133, 0.0, 0.0], "b": [0.0, 6.133, 0.0], "c": [0.0, 0.0, 8.615]}, "about": "Its lattice was relaxed beforehand in our DFT code, with r²SCAN. It's an inverse spinel with its octahedral Zn and Sn ordered.", "conduction_edge_at": "Γ", "valence_edge_at": "0.56 of the way from Γ to Z"}, "cell": {"about": "One neutral dopant in a periodic cell with the undoped lattice, so the dopants form an ordered array, all of them substitutional, with no pairs, clusters or compensating defects. It doesn't show whether so much can be dissolved, or how much of it would be active in a real sample. In particular, one neutral dopant can't form a negative DX centre by taking another's electron.", "formula": "Zn7Sn4O16Mo", "nearest_dopants_apart_ang": 6.1, "vectors_ang": [[6.133, 0.0, 0.0], [0.0, 6.133, 0.0], [0.0, 0.0, 8.615]]}, "structure": {"method": "r²SCAN in VASP 6.6.1 (our patched build), on a k-mesh of 4×4×4, shifted off Γ, with our own optimiser. PBEsol first relaxed 9 starts with no symmetry in a cell of 56 atoms: the dopant on each of the 2 distinct sites, and on the best one or two, with its neighbours moved out or in, with a bond broken in either of two ways, and shaken. r²SCAN then relaxed the lowest few there, each with the symmetry that it nearly had, and the best once more with no symmetry and a bond stretched. That search was repeated in a cell of 28 atoms, where free electrons cost more, and its best form, if new, was tried too. The lowest, and up to five others that might be lower at this concentration, were then relaxed in this cell. A form with less symmetry is taken only if it's lower by about 0.03 eV. In r²SCAN, a dopant whose valence differs from the replaced atom's began with a moment, and unless one is given lost it, or was lower without it. A hybrid's own relaxation, which wasn't run, might trap a carrier that this leaves free.", "known_error": "The search can miss a lower form for a dopant with two or more spare electrons. ", "site": "Zn 4a, beside 6 O", "point_group": "2", "keeps_the_site's_symmetry": true, "dopant's_move_ang": 0.06, "bonds_ang": ["O 2.094", "O 2.094", "O 2.112", "O 2.112", "O 2.144", "O 2.144"], "moment_bohr_magnetons": 3.0, "the_replaced_atom's_bonds_ang": ["O 2.049", "O 2.049", "O 2.109", "O 2.109", "O 2.211", "O 2.211"], "atoms_near_the_dopant_ang": ["Mo 0.000 0.000 0.000", "O -1.543 -1.415 0.054", "O 1.543 -1.415 -0.054", "O -0.061 0.110 2.109", "O 0.061 0.110 -2.109", "O 1.557 1.472 -0.078", "O -1.557 1.472 0.078", "Zn -1.409 -1.455 2.195", "Zn 1.409 -1.455 -2.195"]}, "lattice_strain": {"method": "r²SCAN in VASP 6.6.1 (our patched build): the doped cell's stress, less the undoped cell's and corrected for the plane waves' cutoff and the forces left on its atoms, over the host's stiffness. This is the strain that would free the cell, to first order, averaged over the dopant's orientations. It includes the free carriers' own effect. The bands below are at the undoped lattice, and the gap's further change is the undoped host's under this strain, in r²SCAN.", "known_error": "Against measured lattices, for 17 dopants in Si, Ge, diamond, GaAs, GaSb and two oxides, the median error in the strain over the dopants' density was 0.25 Å³, or 9%, with every sign right, which passed our check. In those oxides, Nb's in SrTiO₃ was 1% too large, and Sn's in In₂O₃ 37% too small. It has no layered host.", "mean_linear_strain_percent": 1.048, "by_axis_percent": {"across c": 0.971, "along c": 1.204}, "linear_strain_over_the_dopants'_density_ang3": 3.4, "gap's_further_change_eV": -0.135}, "bands": {"method": "Each method is a self-consistent run in VASP 6.6.1 (our patched build) on the structure above, with a Gaussian smearing of 0.08 eV and no spin–orbit coupling. Our own script unfolds its orbitals by projecting them on the host's Bloch states. A doped cell's band edge is where most of the weight of the host's edge state has gone, so the dopant's own states may lie in the gap beyond it. Where the dopant splits degenerate states, an edge or valley is the mean of those that fold onto one k-point of the cell. Changes are from the same cell with no dopant, and an edge's own shift is against the mean potential at the cores of the host's atoms beyond the dopant's neighbours. A share on an atom is that of the weight within all the atoms' spheres. Carriers count as free where over half of their orbital (or 35%, if that gives a whole number of them) lies on the host's few states nearest the edge, or nearly all on its nearest dozen, and the edge itself holds some. Two filled orbitals that share one such state evenly count as one. The plane waves reach 430 eV, with the PAW files Mo_sv, O_GW, Sn_d and Zn_GW. The undoped host's Fermi surface for that many carriers comes from fine k-meshes of its primitive cell, in the same method, at 0 K, and gives the rigid bands' values. The unfolded band's shift and slope at one pair of k-points then give the values with the dopant, and those with the same carriers in a uniform background in its place. Those points lie away from the array's Bragg planes, on HSE06's surface for the nearest of 0.5, 1, 2 or 3 carriers in the cell. An ordered array also slows an orbital just by mixing in the host's states that it folds nearby, as a random alloy wouldn't. So the slope is divided by that which the same mixture of up to 14 of the nearest would have in the rigid bands. The Fermi level and the edges keep the array's repulsion between those states, except among nearly level ones, whose mean is taken. The optical mass is ne²/ε₀ωp², with ωp unscreened, so a measured plasma edge lies lower by about √ε∞. It has no enhancement by phonons. None of these functionals has the carriers' dynamical screening, which narrows a real doped crystal's gap, and only the hybrid has part of their exchange. The absorption edge is the lowest vertical transition that the carriers don't block, whether or not it's allowed, with no excitons or band tails. The band that holds no carriers is taken to shift as its edge does. Levels are from the doped cell's valence edge, and their ranges are over the k-points that were run. The dopant's own are the states with over a quarter of their weight on it, within the energies that were looked at. For these levels, an edge that isn't well defined is taken as the undoped cell's, aligned by the potential at the cores, or, in a cell with no free carriers or partly filled band, as its lowest empty level, if that is higher.", "known_error": "The masses missed our check against measured plasma energies: for 10 pairs of host and dopant, HSE06's median error was 32%, and the meta-GGAs' 19 to 34%. In HSE06, Mo in In₂O₃ got no mass, and counts as a miss. P in Ge was within 1%, Sn in In₂O₃ about 10% too light, C in GaAs 45% too heavy, and Nb in SrTiO₃ 65% too light. Two labs' masses for Al in ZnO themselves differ by a factor of 1.8. The rise of the absorption edge, or of the Fermi level over the valence edge, missed our check: for 10 donors in oxides and GaN, HSE06's was always above the measured one, by a median of 0.24 eV, or 82%, and the meta-GGAs' by 0.23 to 0.29 eV. It had the right order in 39 of the 41 pairs of one lab's samples that differ by over 0.05 eV. The gap's narrowing by carriers missed our check: for Si in β-Ga₂O₃ and Zn in GaAs, HSE06 gave only about 12% of that inferred from measurements, and the meta-GGAs about 5%. Which of a dopant's carriers are bound, and its own levels, weren't checked against measurements, and one dopant in a cell can't be a mixture of charge states. Mo on 6.25% of In₂O₃'s In sites has no free electrons here in HSE06, though measured Mo-doped films have 2 to 5×10²⁰ cm⁻³. In our tests on F in ZnO and Al in Si, a cutoff of 620 eV with finer grids moved the meta-GGAs' change of gap, Fermi level and mass by at most 1%. For Al in 54 atoms of Si, a finer k-mesh moved HSE06's by 3%, 1% and under 1%. The array's shape matters. For 147 dopants in two shapes of cell, scaled to one concentration, r²SCAN's change of gap differed by a median of 0.012 eV (28% of it), and for one in ten by over 0.04 eV, or more than its own size. Between two shapes of cell, for 120 donors and acceptors in r²SCAN, the dopant's effect on the Fermi level differed by a median of 0.006 eV (2% of its depth), and for one in ten by over 0.04 eV (9%). Its effect on the mass differed by under 4% of the mass for nine in ten. ", "HSE06, a screened hybrid": {"k_mesh": "3×3×3, through Γ", "spin": "It was started with a moment, and the array's moments are all parallel. An edge's level is the two spins' mean.", "outcome": "Each dopant gives 1 free electron to the host's conduction band, or 3.1×10²¹ cm⁻³.", "moment_bohr_magnetons": {"cell": 2.95, "in_the_dopant's_sphere": 2.53, "in_its_neighbours'": 0.11}, "undoped_gap_eV": 3.228, "conduction_edge": {"shift_eV": -0.29, "weight_kept_percent": 97, "on_the_dopant_percent": 2.1, "minority_spin_over_majority_eV": 0.024}, "valence_edge": {"note": "It isn't well defined, since the dopant spreads its weight over levels that lie well apart.", "split_in_the_majority_spin_between": [{"shift_eV": -0.214, "weight_percent": 23}, {"shift_eV": -0.154, "weight_percent": 24}, {"shift_eV": 0.023, "weight_percent": 23}]}, "free_electrons": {"with_the_dopant": {"fermi_level_above_the_conduction_edge_eV": 1.902, "optical_mass_in_electron_masses": 0.593, "unscreened_plasma_energy_eV": 2.68}, "undoped_in_a_uniform_background": {"gap_change_eV": -0.291, "fermi_level_above_the_conduction_edge_eV": 2.056, "absorption_edge's_rise_eV": 1.761, "optical_mass_in_electron_masses": 0.533, "unscreened_plasma_energy_eV": 2.83}, "undoped_with_rigid_bands": {"fermi_level_above_the_conduction_edge_eV": 1.938, "absorption_edge's_rise_eV": 1.935, "optical_mass_in_electron_masses": 0.56, "optical_mass_by_axis": {"across c": 0.571, "along c": 0.54}, "unscreened_plasma_energy_eV": 2.76, "states_at_the_fermi_level_per_eV_cm3": 3.4e+21}}, "band_at_the_fermi_surface": {"slope_over_the_undoped_band's": 0.95, "with_only_the_seven_nearest_put_down_to_the_array": 0.94, "with_the_array's_own_slowing": 0.94, "weight_kept_percent": 94, "on_the_dopant_percent": 2.6, "mostly_in_its_shell": "d", "on_the_replaced_atom_when_undoped_percent": 1.8}, "impurity_bands_in_the_gap": [{"spin": "majority", "mean_eV": 1.93, "range_eV": [1.53, 2.13], "filled_percent": 100, "on_the_dopant_percent": 78, "on_its_neighbours_percent": 14, "can_hold_electrons": 3}], "dopant's_own_levels": [{"shell": "d", "lies": "in the gap", "spin": "majority", "mean_eV": 1.93, "range_eV": [1.53, 2.13], "filled_percent": 100, "on_the_dopant_percent": 78}, {"shell": "d", "lies": "in the conduction band", "spin": "minority", "mean_eV": 6.11, "range_eV": [5.41, 6.52], "filled_percent": 0, "on_the_dopant_percent": 66}], "energies_looked_at_eV": [-1.2, 6.4], "notes": ["The dopant's effect on the Fermi level's depth is uncertain. Against the uniform background it's -0.15 eV by the sampled k-points, but -0.10 eV by the two cells' own k-meshes, of a depth of 1.90 eV."]}, "r²SCAN, a meta-GGA": {"k_mesh": "6×6×6, shifted off Γ", "spin": "It was started with a moment, and the array's moments are all parallel. An edge's level is the two spins' mean.", "outcome": "Each dopant gives 1 free electron to the host's conduction band, or 3.1×10²¹ cm⁻³.", "moment_bohr_magnetons": {"cell": 2.99, "in_the_dopant's_sphere": 2.49, "in_its_neighbours'": 0.15}, "undoped_gap_eV": 2.006, "conduction_edge": {"shift_eV": -0.033, "weight_kept_percent": 94, "on_the_dopant_percent": 4.0, "minority_spin_over_majority_eV": 0.041}, "valence_edge": {"note": "It isn't well defined, since the dopant spreads its weight over levels that lie well apart.", "split_in_the_minority_spin_between": [{"shift_eV": -0.108, "weight_percent": 48}, {"shift_eV": 0.029, "weight_percent": 26}]}, "free_electrons": {"with_the_dopant": {"fermi_level_above_the_conduction_edge_eV": 1.774, "optical_mass_in_electron_masses": 0.653, "unscreened_plasma_energy_eV": 2.55}, "undoped_in_a_uniform_background": {"gap_change_eV": -0.042, "fermi_level_above_the_conduction_edge_eV": 1.935, "absorption_edge's_rise_eV": 1.885, "optical_mass_in_electron_masses": 0.578, "unscreened_plasma_energy_eV": 2.71}, "undoped_with_rigid_bands": {"fermi_level_above_the_conduction_edge_eV": 1.912, "absorption_edge's_rise_eV": 1.904, "optical_mass_in_electron_masses": 0.584, "optical_mass_by_axis": {"across c": 0.594, "along c": 0.564}, "unscreened_plasma_energy_eV": 2.7, "states_at_the_fermi_level_per_eV_cm3": 3.6e+21}, "rigid_bands'_change_with_spin_orbit_coupling": {"fermi_level's_depth_eV": -0.001, "optical_mass_percent": 0}}, "band_at_the_fermi_surface": {"slope_over_the_undoped_band's": 0.89, "with_only_the_seven_nearest_put_down_to_the_array": 0.89, "with_the_array's_own_slowing": 0.89, "weight_kept_percent": 94, "on_the_dopant_percent": 3.1, "mostly_in_its_shell": "d", "on_the_replaced_atom_when_undoped_percent": 1.9}, "impurity_bands_in_the_gap": [{"spin": "majority", "mean_eV": 1.72, "range_eV": [1.4, 1.91], "filled_percent": 100, "on_the_dopant_percent": 79, "on_its_neighbours_percent": 13, "can_hold_electrons": 2}], "dopant's_own_levels": [{"shell": "d", "lies": "in the gap", "spin": "majority", "mean_eV": 1.8, "range_eV": [1.43, 2.01], "filled_percent": 100, "on_the_dopant_percent": 78}, {"shell": "d", "lies": "in the conduction band", "spin": "minority", "mean_eV": 4.72, "range_eV": [4.16, 5.21], "filled_percent": 0, "on_the_dopant_percent": 67}], "energies_looked_at_eV": [-1.1, 5.5], "notes": ["The dopant's effect on the Fermi level's depth is uncertain, as another method's note shows."]}, "TASK, a meta-GGA made for band gaps": {"k_mesh": "6×6×6, shifted off Γ", "spin": "It was started with a moment, and the array's moments are all parallel. An edge's level is the two spins' mean.", "outcome": "Each dopant gives 1 free electron to the host's conduction band, or 3.1×10²¹ cm⁻³.", "moment_bohr_magnetons": {"cell": 3.01, "in_the_dopant's_sphere": 2.62, "in_its_neighbours'": 0.01}, "undoped_gap_eV": 2.893, "conduction_edge": {"shift_eV": -0.134, "weight_kept_percent": 97, "on_the_dopant_percent": 2.0, "minority_spin_over_majority_eV": 0.094}, "valence_edge": {"note": "It isn't well defined, since the dopant spreads its weight over levels that lie well apart.", "split_in_the_minority_spin_between": [{"shift_eV": -0.123, "weight_percent": 48}, {"shift_eV": 0.02, "weight_percent": 26}]}, "free_electrons": {"with_the_dopant": {"fermi_level_above_the_conduction_edge_eV": 1.678, "optical_mass_in_electron_masses": 0.693, "unscreened_plasma_energy_eV": 2.48}, "undoped_in_a_uniform_background": {"gap_change_eV": -0.104, "fermi_level_above_the_conduction_edge_eV": 1.843, "absorption_edge's_rise_eV": 1.728, "optical_mass_in_electron_masses": 0.598, "unscreened_plasma_energy_eV": 2.67}, "undoped_with_rigid_bands": {"fermi_level_above_the_conduction_edge_eV": 1.801, "absorption_edge's_rise_eV": 1.791, "optical_mass_in_electron_masses": 0.612, "optical_mass_by_axis": {"across c": 0.628, "along c": 0.583}, "unscreened_plasma_energy_eV": 2.64, "states_at_the_fermi_level_per_eV_cm3": 3.8e+21}}, "band_at_the_fermi_surface": {"slope_over_the_undoped_band's": 0.89, "with_only_the_seven_nearest_put_down_to_the_array": 0.88, "with_the_array's_own_slowing": 0.87, "weight_kept_percent": 92, "on_the_dopant_percent": 3.8, "mostly_in_its_shell": "d", "on_the_replaced_atom_when_undoped_percent": 1.6}, "impurity_bands_in_the_gap": [{"spin": "majority", "mean_eV": 1.85, "range_eV": [1.45, 2.06], "filled_percent": 100, "on_the_dopant_percent": 78, "on_its_neighbours_percent": 14, "can_hold_electrons": 3}], "dopant's_own_levels": [{"shell": "d", "lies": "in the gap", "spin": "majority", "mean_eV": 1.85, "range_eV": [1.48, 2.05], "filled_percent": 100, "on_the_dopant_percent": 78}, {"shell": "d", "lies": "in the conduction band", "spin": "minority", "mean_eV": 5.43, "range_eV": [4.86, 5.91], "filled_percent": 0, "on_the_dopant_percent": 68}, {"shell": "d", "lies": "in the conduction band", "spin": "majority", "mean_eV": 5.99, "range_eV": [5.15, 6.43], "filled_percent": 0, "on_the_dopant_percent": 43}], "energies_looked_at_eV": [-1.2, 6.3], "notes": ["The dopant's effect on the Fermi level's depth is uncertain, as another method's note shows."]}, "LAK, a meta-GGA made for gaps and bonding": {"k_mesh": "6×6×6, shifted off Γ", "spin": "It was started with a moment, and the array's moments are all parallel. An edge's level is the two spins' mean.", "outcome": "Each dopant gives 1 free electron to the host's conduction band, or 3.1×10²¹ cm⁻³.", "moment_bohr_magnetons": {"cell": 3.0, "in_the_dopant's_sphere": 2.52, "in_its_neighbours'": 0.16}, "undoped_gap_eV": 2.266, "conduction_edge": {"shift_eV": -0.02, "weight_kept_percent": 97, "on_the_dopant_percent": 2.2, "minority_spin_over_majority_eV": 0.06}, "valence_edge": {"note": "It isn't well defined, since the dopant spreads its weight over levels that lie well apart.", "split_in_the_majority_spin_between": [{"shift_eV": -0.2, "weight_percent": 23}, {"shift_eV": -0.148, "weight_percent": 23}, {"shift_eV": 0.032, "weight_percent": 25}]}, "free_electrons": {"with_the_dopant": {"fermi_level_above_the_conduction_edge_eV": 1.765, "optical_mass_in_electron_masses": 0.641, "unscreened_plasma_energy_eV": 2.58}, "undoped_in_a_uniform_background": {"gap_change_eV": -0.02, "fermi_level_above_the_conduction_edge_eV": 1.916, "absorption_edge's_rise_eV": 1.891, "optical_mass_in_electron_masses": 0.564, "unscreened_plasma_energy_eV": 2.75}, "undoped_with_rigid_bands": {"fermi_level_above_the_conduction_edge_eV": 1.902, "absorption_edge's_rise_eV": 1.896, "optical_mass_in_electron_masses": 0.568, "optical_mass_by_axis": {"across c": 0.577, "along c": 0.55}, "unscreened_plasma_energy_eV": 2.74, "states_at_the_fermi_level_per_eV_cm3": 3.5e+21}}, "band_at_the_fermi_surface": {"slope_over_the_undoped_band's": 0.89, "with_only_the_seven_nearest_put_down_to_the_array": 0.89, "with_the_array's_own_slowing": 0.88, "weight_kept_percent": 94, "on_the_dopant_percent": 3.2, "mostly_in_its_shell": "d", "on_the_replaced_atom_when_undoped_percent": 2.0}, "impurity_bands_in_the_gap": [{"spin": "majority", "mean_eV": 1.68, "range_eV": [1.29, 1.89], "filled_percent": 100, "on_the_dopant_percent": 78, "on_its_neighbours_percent": 14, "can_hold_electrons": 3}], "dopant's_own_levels": [{"shell": "d", "lies": "in the gap", "spin": "majority", "mean_eV": 1.68, "range_eV": [1.31, 1.89], "filled_percent": 100, "on_the_dopant_percent": 78}, {"shell": "d", "lies": "in the conduction band", "spin": "minority", "mean_eV": 4.94, "range_eV": [4.44, 5.48], "filled_percent": 0, "on_the_dopant_percent": 71}], "energies_looked_at_eV": [-1.1, 5.7], "notes": ["The dopant's effect on the Fermi level's depth is uncertain, as another method's note shows."]}, "agreement": "The methods agree on the number of free carriers. Against the rigid bands', the optical mass changes by no more than 8% in HSE06, and rises in r²SCAN, TASK and LAK. That difference may be due to the correction for the array, rather than to the functionals."}, "run_times": ["PBEsol relaxation of a doped cell in VASP, 18 runs (28 to 56 atoms): 60 to 5,163 s each on 8 vCPUs (AMD EPYC, Intel Xeon).", "r²SCAN relaxation of a doped cell in VASP, 4 runs (28 to 56 atoms): 1,819 to 2,591 s each on 32 vCPUs (AMD EPYC, Intel Xeon).", "r²SCAN relaxation of a doped cell in VASP, 5 runs (28 atoms): 456 to 2,593 s each on 16 vCPUs (AMD EPYC, Intel Xeon).", "r²SCAN stress of the doped cell in VASP (28 atoms): 1,032 s on 32 vCPUs (AMD EPYC).", "r²SCAN stress of the undoped cell in VASP (28 atoms): 260 s on 16 vCPUs (Intel Xeon).", "r²SCAN bands of the doped cell in VASP (28 atoms): 1,241 s on 32 vCPUs (AMD EPYC).", "r²SCAN bands of the undoped cell in VASP (28 atoms): 406 s on 16 vCPUs (AMD EPYC).", "r²SCAN bands of the undoped cell with carriers in a uniform background in VASP (28 atoms): 432 s on 16 vCPUs (AMD EPYC).", "TASK bands of the doped cell in VASP (28 atoms): 949 s on 32 vCPUs (AMD EPYC).", "TASK bands of the undoped cell in VASP (28 atoms): 573 s on 16 vCPUs (Intel Xeon).", "TASK bands of the undoped cell with carriers in a uniform background in VASP (28 atoms): 384 s on 16 vCPUs (Intel Xeon).", "LAK bands of the doped cell in VASP (28 atoms): 806 s on 32 vCPUs (Intel Xeon).", "LAK bands of the undoped cell in VASP (28 atoms): 308 s on 16 vCPUs (Intel Xeon).", "LAK bands of the undoped cell with carriers in a uniform background in VASP (28 atoms): 329 s on 16 vCPUs (AMD EPYC).", "HSE06 bands of the doped cell in VASP (28 atoms): 7,551 s on 32 vCPUs (AMD EPYC).", "HSE06 bands of the undoped cell in VASP (28 atoms): 2,607 s on 32 vCPUs (AMD EPYC).", "HSE06 bands of the undoped cell with carriers in a uniform background in VASP (28 atoms): 3,022 s on 32 vCPUs (AMD EPYC)."]}